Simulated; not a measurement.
{"film": "amorphous TiO₂", "guest": "Ag", "method": "Plane-wave PAW DFT in our DFT code, at Γ, in fixed periodic cells with one added atom of the guest. Many starts were proposed by a learned potential, and r²SCAN found every structure here, with a cutoff of 330 eV, coarse grids and a held total spin. Energies are single points at those structures, with a free spin and the program's search for lower electronic states, in r²SCAN, r²SCAN+rVV10 and PBEsol at 570 eV, and in HSE06 and DD-PBE0 at 510 eV. (The cutoffs are smooth, and the program's warnings quote their upper ends, 10% higher.) Another method may prefer another site, spin or path than r²SCAN's. DD-PBE0 is PBE0 with 1/ε∞ of exact exchange, here 0.18. A full shell with a wide gap was tested for a magnetic state only in r²SCAN. There is no spin–orbit coupling, and no thermal or zero-point term. A cell's highest filled and lowest empty Kohn–Sham levels are given where they lie at the guest, shifted for its images, which can put them outside the gap.", "cells": "The film is modelled by 6 periodic cells, with no surface, which were chosen from 8 for a low energy and a wide gap. First the learned potential PET-MAD-S 1.6 quenched them from the melt at a median rate of about 50 K/ps, with springs to keep hot anions from pairing. r²SCAN, in an earlier build of our DFT code, then aged each by keeping whichever of over 100 local disturbances lowered it, and r²SCAN+rVV10 relaxed it to zero stress. This record uses 3 of them.", "check_against_measurements": "We found no measured energy of solution or charge level to check these against. Ten ions' bonds in silica, two silicate glasses and As₂Se₃ were a mean of 3.7% from those in X-ray absorption, and mostly too long, which missed our mark of 3%. The measured ions have compensating charges nearby, which these lack, and six are in a glass of another composition.", "known_errors": "Cells scatter by a median 0.14 eV, and in 10 trials another seed's first search moved the stablest energy by a mean of 0.15 eV (each about 6% of a typical one), and at worst by 0.65 eV. In cells four times as large, 9 energies at charge +1 moved by a mean of 0.02 eV (about 1%), 16 at +2 by 0.10 eV (2%), and 10 at higher charges by 0.25 eV (5%), and at worst by 0.53 eV. About a tenth of charged sites have a potential that is centred away from the guest, and can be further off. VASP's r²SCAN, at the same structures, differed from 21 energies of solution by a mean of 0.04 eV (1.5%). A search twice as hard found a site over 0.1 eV lower for 16 of 81 charges, and ended that much higher for 3. Real films have rarer and deeper sites, and other defects, than a few small cells do, and their density may differ.", "film_alone": {"atoms_in_a_cell": {"O": 72, "Ti": 36}, "density_g_per_cm3": 3.83, "r²SCAN_permittivity_at_Γ_as_a_median_of_three_cells": {"static": 33.0, "optical": 5.44}, "gap_at_Γ_eV": {"r²SCAN": 3.01, "r²SCAN+rVV10": 3.01, "PBEsol": 2.63, "HSE06": 4.2, "DD-PBE0": 4.3}}, "definitions": "An energy of solution is that of moving one atom from its own crystal (fcc Ag, relaxed in each semilocal method on a dense mesh), or from the vacuum, to the lowest site found in a cell. Any electrons go to or from the middle of that method's gap. A real contact sets another Fermi level, and each eV higher adds the charge × 1 eV, so a negative energy needn't mean that the metal dissolves. A charge is the whole cell's, and needn't be the guest's oxidation state. Its images are corrected by Kumagai and Oba's scheme. Charges from −1 to +2 were tried. A learned potential relaxed over 100 starts in a cell, in its voids and its bonds, and at each charge r²SCAN relaxed the lowest few and some others. In cell 1 r²SCAN also started from low sites found there for Pd, Au and K. In cell 2 r²SCAN also started from low sites found there for Au, Na and Ca. In cell 3 r²SCAN also started from low sites found there for Ir, Pd and Ru. The guest replaces no atom, so a slow reaction with the film could end lower. A charge has values only if r²SCAN leaves no loose electron, hole or spin in the film in at least half of the cells, though the film's own bonds may take up or give a pair of electrons. A level under 0 or over the gap lies in a band. Two of the film's atoms count as bonded up to 0.33 Å over their covalent radii's sum, unless both are Si, Ge, B or P and they share two or more N, O or C neighbours. A bond is listed as broken or made only if their distance also changes by over 0.5 Å, and a metal's contacts with metals, Si or Ge aren't listed.", "stablest_charge_at_mid-gap": {"r²SCAN": "+1", "r²SCAN+rVV10": "+1", "PBEsol": "+1", "HSE06": "+1", "DD-PBE0": "+1"}, "its_mean_energy_of_solution_eV": {"from_its_crystal": {"r²SCAN": -0.17, "r²SCAN+rVV10": -0.3, "PBEsol": 0.2}, "from_the_free_atom": {"r²SCAN": -3.04, "r²SCAN+rVV10": -3.47, "PBEsol": -2.88, "HSE06": -2.57, "DD-PBE0": -2.48}}, "references'_moments_μB": {"the_free_atom": 1.0}, "mean_charge_levels_over_the_valence_edge_eV": {"r²SCAN": {"+2/+1": 0.8}, "r²SCAN+rVV10": {"+2/+1": 0.81}, "PBEsol": {"+2/+1": 0.74}, "HSE06": {"+2/+1": 1.29}, "DD-PBE0": {"+2/+1": 1.34}}, "methods_agree_on": {"the_stablest_charge": true, "the_sign_from_its_crystal": false, "the_sign_from_the_free_atom": true}, "by_charge": {"+1": {"mean_from_its_crystal_eV": {"r²SCAN": -0.17, "r²SCAN+rVV10": -0.3, "PBEsol": 0.2}, "mean_from_the_free_atom_eV": {"r²SCAN": -3.04, "r²SCAN+rVV10": -3.47, "PBEsol": -2.88, "HSE06": -2.57, "DD-PBE0": -2.48}, "r²SCAN_lowest_sites": {"cell 1": {"from_its_crystal_eV": -0.37, "charge_correction_in_that_eV": 0.03, "film's_bonds_changed": "none", "neighbours_Å": "O 2.17, O 2.19, O 2.35", "guest's_Bader_charge_e": 0.76, "cell's_moment_μB": 0, "highest_filled_level": {"over_the_film's_valence_edge_eV": 0.36, "share_on_the_guest": 0.58}, "atoms_within_3.6_Å_of_the_guest_xyz": "O -0.85 -0.52 -1.93; O 0.25 -1.12 1.86; O 1.69 1.63 0.16; O 2.55 -0.31 -1.48; O -0.61 2.69 1.35; O -3.01 0.82 0.52; O -1.71 2.39 -1.35; O 0.85 1.09 3.00; O -2.21 -0.89 2.33; Ti -0.72 -2.26 -2.37; Ti -1.74 0.92 -2.75; O 1.89 -2.83 0.61; Ti -0.52 -0.50 3.41; Ti 2.81 1.24 1.72; O 1.16 -2.58 -2.10; Ti 0.84 3.38 0.60; Ti 1.81 -2.03 2.25"}, "cell 2": {"from_its_crystal_eV": -0.22, "charge_correction_in_that_eV": 0.02, "film's_bonds_changed": "none", "neighbours_Å": "O 2.29, O 2.36, O 2.41, O 2.57", "guest's_Bader_charge_e": 0.71, "cell's_moment_μB": 0, "highest_filled_level": {"over_the_film's_valence_edge_eV": 0.6, "share_on_the_guest": 0.5}, "atoms_within_3.6_Å_of_the_guest_xyz": "O 0.42 0.51 2.19; O -1.70 -1.63 -0.15; O 1.60 1.39 -1.13; O -0.55 -0.67 -2.42; O 2.26 -0.99 -1.86; Ti -1.11 -2.50 -1.53; O 0.72 -2.89 -1.06; O -2.99 0.47 -1.02; Ti -1.22 0.83 2.85; O -2.39 -0.54 2.13; O 1.26 2.80 1.28; O -2.12 1.96 1.69; Ti 3.26 0.50 -0.73; O 3.08 0.59 1.33; O -0.62 -2.36 2.40; Ti -3.38 -0.43 0.50; Ti -2.29 0.14 -2.65; Ti 1.97 1.60 2.47; Ti 1.23 -0.34 -3.31"}, "cell 3": {"from_its_crystal_eV": 0.09, "charge_correction_in_that_eV": 0.01, "film's_bonds_changed": "none", "neighbours_Å": "O 2.27, O 2.40, O 2.51, O 2.63", "guest's_Bader_charge_e": 0.69, "cell's_moment_μB": 0, "highest_filled_level": {"over_the_film's_valence_edge_eV": 0.25, "share_on_the_guest": 0.46}, "atoms_within_3.6_Å_of_the_guest_xyz": "O 0.29 1.82 1.33; O -0.72 -2.20 -0.65; O -0.83 -0.37 -2.34; O 0.35 -1.94 1.73; O 1.94 0.02 -1.93; O -1.95 1.95 -0.48; O -2.30 -0.93 1.53; O 2.71 -0.54 1.28; Ti -1.29 -2.55 1.13; Ti 2.35 1.32 1.71; Ti -2.07 1.12 -2.26; Ti 0.84 -1.07 -2.97; Ti -0.50 3.22 0.20; O 2.97 1.41 -0.12; O 0.89 3.06 -0.98; Ti 3.26 -0.50 -0.61; O -3.09 -0.46 -1.30; O 2.48 -2.26 -0.53; Ti -2.13 -2.06 -1.75; O 1.28 0.65 3.13; Ti 2.07 -2.43 1.37"}}}, "+2": {"mean_from_its_crystal_eV": {"r²SCAN": 0.53, "r²SCAN+rVV10": 0.39, "PBEsol": 0.78}, "mean_from_the_free_atom_eV": {"r²SCAN": -2.34, "r²SCAN+rVV10": -2.78, "PBEsol": -2.31, "HSE06": -1.76, "DD-PBE0": -1.67}, "r²SCAN_lowest_sites": {"cell 1": {"from_its_crystal_eV": 0.63, "charge_correction_in_that_eV": 0.16, "film's_bonds_changed": "none", "neighbours_Å": "O 2.10, O 2.13, O 2.16, O 2.28", "guest's_Bader_charge_e": 1.04, "cell's_moment_μB": 1.0, "guest's_Hirshfeld_moment_μB": 0.42, "highest_filled_level": {"over_the_film's_valence_edge_eV": -0.08, "share_on_the_guest": 0.24}, "lowest_empty_level": {"over_the_film's_valence_edge_eV": 0.76, "share_on_the_guest": 0.41}, "atoms_within_3.6_Å_of_the_guest_xyz": "O -0.79 -0.25 1.94; O 0.52 0.15 -2.06; O -1.59 1.45 0.22; O 1.67 -0.47 1.48; O 0.06 -2.68 1.16; Ti 0.67 -1.56 -2.69; O 0.53 -2.87 -1.32; Ti 0.93 0.17 3.06; Ti -1.92 1.35 2.25; O -2.08 1.03 -2.36; Ti -0.35 1.60 -3.01; O -0.34 3.05 -1.64; O -3.44 -0.51 -0.66; Ti -1.33 -2.09 2.55; O 0.72 3.36 1.05"}, "cell 2": {"from_its_crystal_eV": 0.08, "charge_correction_in_that_eV": 0.09, "film's_bonds_changed": {"broken": {"Ti–O": 2}, "made": {"Ti–O": 1}}, "neighbours_Å": "O 2.05, O 2.09, O 2.31, O 2.35, O 2.45", "guest's_Bader_charge_e": 1.08, "cell's_moment_μB": 1.0, "guest's_Hirshfeld_moment_μB": 0.46, "highest_filled_level": {"over_the_film's_valence_edge_eV": 0.39, "share_on_the_guest": 0.35}, "lowest_empty_level": {"over_the_film's_valence_edge_eV": 1.29, "share_on_the_guest": 0.44}, "atoms_within_3.6_Å_of_the_guest_xyz": "O -0.27 -0.79 -1.87; O 0.43 0.80 1.89; O 1.21 -1.95 0.17; O -0.04 2.31 -0.43; O -1.74 -0.90 1.47; O 2.74 0.13 0.45; O 1.51 1.11 -2.17; Ti -0.13 2.70 1.30; O -1.85 1.32 -2.14; O -1.90 1.89 1.72; O -1.29 -2.88 -0.64; Ti -0.22 2.23 -2.41; Ti -1.64 0.31 2.84; Ti 2.91 -1.45 -0.55; Ti 2.30 0.43 2.38; Ti 1.08 -0.45 -3.15; Ti -1.37 -2.25 -2.40; Ti 0.40 -3.55 0.23"}, "cell 3": {"from_its_crystal_eV": 0.9, "charge_correction_in_that_eV": 0.09, "film's_bonds_changed": {"broken": {"Ti–O": 4}, "made": {"Ti–O": 8}}, "neighbours_Å": "O 2.01, O 2.10, O 2.14, O 2.15", "guest's_Bader_charge_e": 1.09, "cell's_moment_μB": 1.0, "guest's_Hirshfeld_moment_μB": 0.45, "highest_filled_level": {"over_the_film's_valence_edge_eV": 0.69, "share_on_the_guest": 0.35}, "lowest_empty_level": {"over_the_film's_valence_edge_eV": 1.6, "share_on_the_guest": 0.41}, "atoms_within_3.6_Å_of_the_guest_xyz": "O -1.88 -0.69 0.06; O 2.03 0.19 0.49; O 0.57 -1.95 0.69; O -0.62 1.83 -0.95; O -1.60 0.71 2.35; O -0.42 0.47 -2.89; O 1.76 -1.15 -2.09; O 1.20 2.59 1.24; Ti 2.12 -1.73 1.57; Ti 3.00 -0.29 -1.09; O 2.24 1.45 -1.91; Ti -3.01 0.28 1.29; O -1.12 -2.18 -2.25; Ti -2.46 -2.04 -1.05; Ti 0.03 3.39 0.12; Ti -2.03 1.47 -2.35; Ti 0.61 1.95 -2.82; O -3.21 1.30 -0.56; Ti 2.54 1.52 1.95"}}}}, "charges_with_no_value": {"−1": "In r²SCAN an electron lies in the film, away from the guest, in most or all of the cells.", "0": "In r²SCAN an electron lies in the film, away from the guest, in most or all of the cells."}, "doubts": ["Some of these results are doubtful; see the notes after them."], "notes_on_the_results": {"doubts": ["At charge +2 in cell 1, the charge may only just stay at the guest, as it didn't in the search's first look, which can have been at another site."]}, "run_times": ["the guest's starting places, by geometry alone, 3 runs: 4 to 6 s each on 4 vCPUs (AMD EPYC 9755).", "relaxations with a learned potential, and not DFT, 24 runs (109 atoms): 4 to 19 s each on one shared H100.", "relaxations at each charge, in r²SCAN at the searches' cutoff, in our DFT code, 3 runs (109 atoms): 42 to 62 s each on one H100.", "relaxations at each charge, in r²SCAN at the searches' cutoff, in our DFT code, 6 runs (109 atoms): 216 to 799 s each on 4 vCPUs (AMD EPYC 9755).", "relaxations of the film with the guest taken out, in r²SCAN at the searches' cutoff, in our DFT code, 5 runs (108 atoms): 99 to 211 s each on 4 vCPUs (AMD EPYC 9755).", "single points in r²SCAN, then r²SCAN+rVV10, then PBEsol, with the search for lower states, in our DFT code, 9 runs (108 to 109 atoms): 77 to 310 s each on 8 vCPUs (AMD EPYC, AMD EPYC 9755).", "single points in HSE06, then DD-PBE0, with the search for lower states, in our DFT code, 3 runs (108 atoms): 14 to 15 s each on one H200.", "single points in HSE06, then DD-PBE0, with the search for lower states, in our DFT code, 6 runs (109 atoms): 16 to 41 s each on one H100.", "single points in r²SCAN, with the search for lower states, in our DFT code, 2 runs (108 atoms): 89 to 120 s each on 8 vCPUs (AMD EPYC 9755).", "the free atom in r²SCAN, in our DFT code (1 atoms): 19 s on 8 vCPUs (AMD EPYC).", "the free atom in r²SCAN+rVV10, in our DFT code (1 atoms): 20 s on 8 vCPUs (AMD EPYC).", "the free atom in PBEsol, in our DFT code (1 atoms): 10 s on 8 vCPUs (AMD EPYC).", "the free atom in HSE06, in our DFT code (1 atoms): 25 s on 8 vCPUs (AMD EPYC).", "the free atom in DD-PBE0, in our DFT code (1 atoms): 25 s on 8 vCPUs (AMD EPYC).", "the guest's own crystal, relaxed in r²SCAN, in our DFT code (1 atoms): 9 s on 8 vCPUs (AMD EPYC).", "the guest's own crystal, relaxed in r²SCAN+rVV10, in our DFT code (1 atoms): 10 s on 8 vCPUs (AMD EPYC).", "the guest's own crystal, relaxed in PBEsol, in our DFT code (1 atoms): 7 s on 8 vCPUs (AMD EPYC)."]}